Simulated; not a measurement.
{"formula": "Mg3MnSe4", "space_group": "Pmn2_1", "property": "spontaneous polarisation and its reversal", "method": {"name": "r²SCAN+rVV10, by the Berry phase along a path from a relaxed non-polar structure, at 0 K", "program": "The DFT code, with our own scripts for that structure, the path, the branch and the barrier", "known_error": "In our tests on 22 ferroelectric phases, the polarisation at 0 K was typically 28% from the one measured at finite temperature and usually too high, by half or more in all five with barriers under 5 meV per atom. At worst it was 6.6 times the measured one in SrBi₂Ta₂O₉ and 3.5 times in Sn₂P₂S₆, or 1.9 and 2.3 times other published values, which we took up only after seeing those misses. No measurement tests the barrier or the field."}, "notes": ["The polarisation is the change from the reference, a non-polar structure halfway to the reversed crystal, on the one branch that the Berry phase follows over 7 points of a path from there to the crystal, which are interpolated and not relaxed. It is the charge that this route carries, and one that moves other atoms, or turns whole molecules, can give another size or the opposite sign.", "The reference was relaxed with its symmetry held, and is given with its own axes, origin and order of sites.", "The shifts of the crystal's sites run from the reference to the crystal, and are measured from the mean of the Se atoms.", "The ideal field comes from the path's steepest slope of the energy against the polarisation, with the whole crystal turning over at once. Real crystals switch at far lower fields, by moving the walls between domains, if they don't break down first.", "Of six far references that were found, DFT was given only the two that a learned potential, PET-OMat, chose after relaxing each itself. No value here is the potential's.", "References were sought only in the cell of the crystal's magnetic order. An antipolar order that needs a larger cell wasn't tried, and could lie far lower, even below the crystal.", "The remaining notes are on the crystal's structure and ground state.", "Without a U, the gap in r²SCAN+rVV10 of a compound with moments on an open d shell can be several times too narrow.", "r²SCAN+rVV10 can choose the wrong magnetic order, or give one to a crystal that really has none."], "caution": "Some of these results are doubtful; see the notes after them.", "values": {"spontaneous_polarisation_μC_per_cm2": 51.1, "switching_barrier_upper_bound_meV_per_atom": 45.8, "polar_well_depth_upper_bound_meV_per_atom": -16.5, "ideal_switching_field_upper_bound_MV_per_cm": 20.0, "its_components_along_the_axes_μC_per_cm2": {"c": -51.1}, "quanta_between_branches_μC_per_cm2": {"c": 26.3}, "shifts_along_the_polarisation_Å": {"Mg1": 0.82, "Mg2": 0.83, "Mn": 0.83, "Se1": 0.01, "Se2": -0.02, "Se3": 0.01}, "reference_band_gap_eV": 2.48, "reference_energy_above_the_crystal_meV_per_atom": 38.8, "reference_structure": {"space_group": "Pmmn", "origin_choice": 2, "cell": {"a": 5.569, "b": 8.947, "c": 7.748}, "sites": [["Mg", "2a", 0.25, 0.25, 0.1653], ["Mg", "4e", 0.25, 0.5002, 0.667], ["Mn", "2b", 0.25, 0.75, 0.1673], ["Se", "2a", 0.25, 0.25, 0.8325], ["Se", "2b", 0.25, 0.75, 0.8363], ["Se", "4e", 0.25, 0.5015, 0.3323]]}}, "structure": {"cell": {"a": 8.386, "b": 7.261, "c": 6.782}, "sites": [["Mg", "2a", 0, 0.1652, 0], ["Mg", "4b", 0.2504, 0.6671, -0.0004], ["Mn", "2a", 0, 0.8327, 0.4993], ["Se", "2a", 0, 0.1633, 0.6207], ["Se", "2a", 0, 0.8322, 0.1249], ["Se", "4b", 0.2483, 0.6678, 0.6204]], "relaxed_in": "r²SCAN+rVV10", "starting_structure": "a guess, made by putting other elements into another crystal's structure, and relaxing or resizing it with learned potentials"}, "ground_state": {"method": "r²SCAN+rVV10", "program": "dft", "energy_above_hull_meV_per_atom": 29, "magnetic_order": "antiferromagnetic"}, "notes_on_the_results": {"notes": ["The path has a hump, 61% of the way from the crystal to the reference. It may be far smaller or absent on a better path, and another route could be easier. Without the hump, the barrier would be the reference's own height.", "The path has a gap at every point that was calculated.", "The search went on to far references, which take a large shear, or a shift of over 1.2 Å for some atom or 0.56 Å as a root mean square. Their paths' values are printed only for comparison, since a real crystal may well not switch by so long a route.", "A far one, in space group I4/mmm, lies 16.5 meV per atom below the crystal, which is lower than any near one, and so sets the depth of the polar well. Its unrelaxed path's barrier is 107 meV per atom from the crystal's side and 124 from that lower structure's, and it carries 51.1 μC/cm².", "A far one, in space group Pmna, lies 197 meV per atom above the crystal. Its unrelaxed path's barrier is 255 meV per atom, and it carries 1.5 μC/cm².", "A far reference lies below the crystal, so the crystal is at best metastable."]}, "run_times": {"this_property": ["r²SCAN+rVV10 relaxation, 6 runs (32 atoms, spin-polarised): from 17 s (18 k-points, 3 steps) to 73 s (16 k-points, 14 steps) on 16 vCPUs (AMD EPYC), summing to 3.1 min.", "r²SCAN+rVV10 single point, 4 runs (spin-polarised): from 13 s (16 atoms, 120 k-points) to 30 s (32 atoms, 54 k-points) on 16 vCPUs (AMD EPYC), summing to 99 s.", "r²SCAN+rVV10 single point with band energies, 7 runs (spin-polarised): from 22 s (16 atoms, 120 k-points, bands at 41 k-points) to 1.7 min (32 atoms, 60 k-points, bands at 83 k-points) on 16 vCPUs (AMD EPYC), summing to 7.6 min.", "r²SCAN+rVV10 single point with Berry-phase polarisation, 28 runs (32 atoms, spin-polarised): from 24 s to 46 s (both of those: 45 k-points) on 16 vCPUs, summing to 16 min.", "The learned potential PET-OMat, screening of polarisation-switching paths (32 atoms, 6 paths): 48 s on 4 vCPUs (AMD EPYC).", "Together these used 7.7 vCPU-hours."]}}